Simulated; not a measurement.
{"material": "A free film of body-centred tetragonal (P4₂/mnm) GaN with (100) faces, 5 layers of cations thick, at its crystal's own lattice, bare", "series": ["A free film of body-centred tetragonal (P4₂/mnm) GaN with (100) faces, at its crystal's own lattice, bare. What changes is the thickness.", "A free film of a compound in the phase body-centred tetragonal (P4₂/mnm) with (100) faces, 5 layers of cations thick, at its crystal's own lattice, bare. What changes is the compound."], "method": "Plane-wave PAW DFT in VASP 6.6.1, with static nuclei and a 600 eV cutoff, on a neutral periodic film of Ga10N10 with 14 Å of vacuum and a dipole correction. It was cut from the crystal's r²SCAN+rVV10 structure (indexed on a cell of 5.469, 5.469 and 3.188 Å at 90.0°, 90.0° and 90.0°), with a face of 3.188 × 5.469 Å at 90.0°. Energies are on a 3×3 k-mesh that is shifted off Γ. Levels are on a 6×4 one with Γ, which can miss a band's edge, and so are HSE06's energies, as differences from r²SCAN+rVV10's. One-shot HSE06 is HSE06's energy and levels on r²SCAN+rVV10's orbitals, without self-consistency. There is no vibrational energy, substrate or electrode. The learned potential PET-MAD, with an electrostatic term of ours, relaxed 266 arrangements of a face on 2 cuts of the crystal, with the inside held, and then 32 whole films. With its steps, r²SCAN+rVV10 relaxed 1 structure. No larger cell was searched, and no other phase unless the film fell into it. Every atom was free, with no symmetry. The other functionals' values are single points on that structure and on its crystal's. By our own marks, a film keeps its phase if at most a twentieth of its middle layers' bonds break, as few are new, and as vectors they lie within 0.35 Å of the crystal's on average. A bond that moves by over 1.2 Å counts as broken.", "known_errors": ["r²SCAN+rVV10's bare surface energies, as means over Wulff shapes, against 17 measured on oxides, nearly all by calorimetry on powders: 28% off on average (our mark is 25%), and 7 are too large in size; the changes between them are 79% off (mark 50%), and 37 of 49 go the right way. This missed our marks. The measurements disagree too: monoclinic ZrO2 has 3.45 J/m² by its heat of solution (Radha et al., 2009), and 1.93 by that of adsorbing water (Drazin and Castro, 2015).", "r²SCAN+rVV10's shifts of the outer atoms, against 18 from diffraction on TiO2, Al2O3, MgO and ZnO: 64% off on average (our mark is 40%), and 12 are too large in size; 16 of 18 have the right sign. This missed our marks.", "The crystals' ionisation energies in HSE06, one-shot or self-consistent, against 9 from photoemission on oxides and GaN: 7% off on average (our mark is 10%), and 3 are too large in size; the changes between them are 71% off (mark 50%), and 24 of 27 go the right way. This missed our marks.", "A search with twice the effort, from another seed, found a lower form, by over 0.02 J/m², in 0 of 40 bare films that keep their phase. The largest gain was 0.00 J/m², or 0% of their mean surface energy.", "The records give the forms so found, but a film with no such start may have missed as much.", "In PBEsol, Quantum ESPRESSO's energies for each area differ from VASP's by 1.1% on average, in 82 of our bare films.", "On average over the 22 of our bare GaN films that had both, one-shot HSE06 differs from self-consistent HSE06 by 0.2% in the energy for each area, +0.15 eV (+2.4%) in the ionisation energy and -0.00 eV (-0.1%) in the gap."], "thickness_at_the_crystal's_density_nm": 1.37, "r²SCAN+rVV10_phase": "Of the 16 bonds that its middle has as cut, it has broken 0, and it has made 0 new. As vectors they lie 0.04 Å from the crystal's. The coordination there is 4.0. So it keeps its phase.", "energies": {"about": "The film's energy over that of its crystal, for the area of its two faces, so it's their mean.", "surface_energy_J_per_m2": {"r²SCAN+rVV10": 1.489, "r²SCAN": 1.294, "PBEsol": 1.21, "LDA": 1.328, "one-shot HSE06": 1.2, "spread_as_percent_of_the_main_value": 19}, "the_compound's_usual_phase": "wurtzite (P6₃mc)", "the_film's_energy_over_that_phase's_crystal_meV_per_cation": {"r²SCAN+rVV10": 449.9, "r²SCAN": 394.4, "PBEsol": 377.5, "LDA": 413.9, "one-shot HSE06": 365.2}, "its_own_crystal's_part_of_that_meV_per_cation": {"r²SCAN+rVV10": 125.9, "r²SCAN": 112.8, "PBEsol": 114.1, "LDA": 124.9, "one-shot HSE06": 104.0}}, "r²SCAN+rVV10_stress": {"about": "The film's stress beyond its crystal's, as the mean of its two faces. It's positive where a face would shrink, and x is along the cell's first axis.", "surface_stress_N_per_m": {"xx": -1.31, "yy": -1.33, "xy": 0.0}}, "levels_eV": {"the_top's_vacuum_over_the_bottom's": {"r²SCAN+rVV10": 0.0, "r²SCAN": 0.0, "PBEsol": 0.0, "LDA": 0.0}, "about_the_edges": "Against the vacuum beside each face. The film's own edges are its last filled and first empty levels, wherever in the film they lie. The crystal's edges are those of the bulk, placed by the mean potential at the middle layers' cations, so they leave out surface states and confinement.", "the_film's_own_edges": {"r²SCAN+rVV10": {"top": {"ionisation_energy": 5.83, "electron_affinity": 3.59}, "bottom": {"ionisation_energy": 5.83, "electron_affinity": 3.6}, "gap": 2.24}, "one-shot HSE06": {"top": {"ionisation_energy": 6.38, "electron_affinity": 3.28}, "bottom": {"ionisation_energy": 6.38, "electron_affinity": 3.28}, "gap": 3.1}}, "the_crystal's_edges": {"r²SCAN+rVV10": {"top": {"ionisation_energy": 5.93, "electron_affinity": 3.66}, "bottom": {"ionisation_energy": 5.93, "electron_affinity": 3.66}, "gap": 2.28}, "one-shot HSE06": {"top": {"ionisation_energy": 6.47, "electron_affinity": 3.32}, "bottom": {"ionisation_energy": 6.47, "electron_affinity": 3.33}, "gap": 3.15}}}, "r²SCAN+rVV10_structure": {"about": "Coordinations are Hoppe's effective ones, with their weighted bond lengths. An anion's charge is Bader's, with its hydrogens'. A face's anions are those down to 1.2 Å under its outer layer of cations.", "space_group_within_0.05_A": "Pmn2_1", "its_cut_leaves_two_like_faces": true, "the_crystal": {"coordination": 4.0, "bond_A": 1.946, "bader_charge_e": 1.63, "anions": ["4 N on 4 cations at 1.95 Å, -1.63 e"]}, "layers_of_cations_from_the_top": {"coordination": [3.4, 3.9, 4.0, 3.9, 3.4], "bond_A": [1.895, 1.941, 1.944, 1.941, 1.896], "bader_charge_e": [1.59, 1.63, 1.63, 1.63, 1.59]}, "spacings_between_them_A": [2.617, 2.706, 2.706, 2.618], "their_changes_from_the_crystal's_percent": [-4.3, -1.1, -1.0, -4.3], "each_face's_anions_and_any_foreign_ones_inside": {"top": ["1 N on 3 cations at 1.85 Å, -1.56 e", "1 N on 4 cations at 1.95 Å, -1.61 e"], "bottom": ["1 N on 3 cations at 1.85 Å, -1.56 e", "1 N on 4 cations at 1.95 Å, -1.61 e"]}, "cell_A": [[3.188, 0.0, 0.0], [0.0, 5.469, 0.0], [0.0, 0.0, 25.5]], "fractional_positions": {"N": "0.9903 0.3264 0.7250; 0.4903 0.8250 0.7005; 0.4900 0.1857 0.6204; 0.9901 0.6857 0.5933; 0.9897 0.3240 0.5138; 0.4898 0.8240 0.4863; 0.4896 0.1855 0.4068; 0.9897 0.6854 0.3797; 0.9899 0.3244 0.2996; 0.4900 0.8258 0.2750", "Ga": "0.9903 0.6553 0.7165; 0.4903 0.1866 0.7010; 0.4901 0.8332 0.6203; 0.9900 0.3237 0.5920; 0.9898 0.6840 0.5151; 0.4897 0.1839 0.4850; 0.4897 0.8234 0.4081; 0.9896 0.3328 0.3798; 0.9900 0.6860 0.2990; 0.4899 0.1547 0.2835"}}, "run_times": ["a crystal's r²SCAN+rVV10 relaxation in VASP, with steps from PET-MAD (8 atoms): 533 s on 16 vCPUs (AMD EPYC).", "a search of the faces with the learned potential PET-MAD, 3 runs (20 atoms): 84 to 107 s each on 16 vCPUs (AMD EPYC).", "a film's r²SCAN+rVV10 relaxation in VASP, with steps from PET-MAD (20 atoms): 265 s on 16 vCPUs (Intel Xeon).", "relaxations with the learned potential PET-MAD (20 atoms): 16 s on 8 vCPUs (AMD EPYC).", "a film's single points in VASP, in r²SCAN+rVV10, r²SCAN, PBEsol and the LDA, with Bader's charges by critic2 (20 atoms): 547 s on 16 vCPUs (AMD EPYC).", "a film's one-shot HSE06 single point in VASP, after one in r²SCAN+rVV10 (20 atoms): 717 s on 16 vCPUs (AMD EPYC).", "a crystal's single points in VASP, in r²SCAN+rVV10, r²SCAN, PBEsol and the LDA, with Bader's charges by critic2, 2 runs (4 to 8 atoms): 286 to 343 s each on 8 vCPUs (AMD EPYC).", "a crystal's one-shot HSE06 single point in VASP, after one in r²SCAN+rVV10, 2 runs (8 atoms): 201 to 364 s each on 16 vCPUs (Intel Xeon).", "a crystal's single points in VASP, in r²SCAN+rVV10, r²SCAN, PBEsol and the LDA, with Bader's charges by critic2 (8 atoms): 393 s on 16 vCPUs (AMD EPYC).", "a crystal's r²SCAN+rVV10 relaxation in VASP, with steps from PET-MAD (4 atoms): 391 s on 8 vCPUs (AMD EPYC).", "a crystal's one-shot HSE06 single point in VASP, after one in r²SCAN+rVV10 (4 atoms): 320 s on 8 vCPUs (AMD EPYC)."]}